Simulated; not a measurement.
{"formula": "Y3AgAu2In3", "space_group": "P-62m", "property": "surface energy and work function", "of": {"face": "(1 0 -1 0)", "terminations": ["In, with Au at 0.49 Å beneath it as cut", "YAgIn, with In at 1.75 Å beneath it as cut"]}, "method": {"name": "r²SCAN on a slab", "program": "dft", "known_error": "In our r²SCAN tests, work functions were 0.2 eV too low on average and up to 0.7 (37 faces of 16 crystals), and five elements' mean surface energies within 21% of measurement; compounds' are untested."}, "notes": ["The surface stress is rough: in our test on one face of a metal, it went from 0.8 to 1.9 N/m with the mesh and the thickness.", "The cut breaks 13.1 Y–In (3.40 Å), 6.5 Ag–In (2.82 Å), 6.5 In–In (3.50 Å), 6.5 Y–Au (3.07 Å), 3.3 Au–In (2.92 Å) and 3.3 Y–Ag (3.17 Å) bonds per nm², for the two new faces together.", "The slab's two sides differ, so its energy and stress are their means, and any pair of numbers is in the order of the terminations.", "The slab is bare and stoichiometric. A learned potential (PET-OMat) chose its cut and starting positions, from which r²SCAN relaxed it, with its middle held. A reconstruction may have been missed, and no other thickness was tried.", "The values leave out spin–orbit coupling."], "values": {"mean_surface_energy_J_per_m2": 1.26, "work_function_eV": [4.42, 3.94], "mean_tensile_surface_stress_averaged_over_directions_N_per_m": 1.2, "outer_atoms_move_out_from_slab_middle_A": [{"In": 0.16}, {"In": 0.25, "Y": -0.19, "Ag": -0.06}]}, "structure": {"cell": {"a": 7.769, "c": 3.934}, "sites": [["Y", "3f", 0.4079, 0, 0], ["Ag", "1a", 0, 0, 0], ["Au", "2d", "1/3", "2/3", 0.5], ["In", "3g", 0.7398, 0, 0.5]], "relaxed_in": "r²SCAN", "starting_structure": "a calculated one from the Open Quantum Materials Database", "slab": {"atoms": 18, "thickness_A": 13.5, "surface_cell": {"a": 3.93, "b": 7.77, "gamma": 90.0}}}, "ground_state": {"method": "r²SCAN", "program": "dft", "energy_above_hull_meV_per_atom": 0, "magnetic_order": "none"}, "notes_on_the_results": {"notes": ["Another cut of this face gives 1.27 J/m²."]}, "run_times": {"this_property": ["The learned potential PET-OMat, first guess at the structure, which DFT may not use (9 atoms): 12 s on 4 vCPUs (AMD EPYC).", "The learned potential PET-OMat, screening and relaxations of candidate slabs, 3 runs (at most 112 atoms): from 29 s (1 face) to 3.6 min (11 faces) on 16 vCPUs (AMD EPYC), summing to 4.9 min.", "r²SCAN relaxation in a fixed cell, 4 runs (cell with vacuum): from 39 s (27 atoms, 25 k-points, 4 steps) to 2.8 min (36 atoms, 25 k-points, 5 steps) on 16 vCPUs (Intel Xeon), summing to 6.8 min.", "r²SCAN single point, 5 runs: from 28 s (27 atoms, 49 k-points, cell with vacuum) to 1.7 min (36 atoms, 56 k-points, cell with vacuum) on 16 vCPUs, summing to 5.2 min.", "r²SCAN single point, 3 runs (9 atoms): from 35 s (833 k-points) to 2.9 min (1,176 k-points) on 4 vCPUs (Intel Xeon), summing to 6.1 min.", "Together these used 4.9 vCPU-hours.", "These runs were for 4 cuts of its faces together."]}}